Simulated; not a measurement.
{"formula": "HgCdTe2", "space_group": "Pnma", "property": "lattice thermal conductivity", "of": {"temperature_K": 300}, "method": {"name": "the phonons' Boltzmann equation with three-phonon, four-phonon and isotope scattering, and wave-like tunnelling between branches, on forces from r²SCAN+rVV10", "program": "The DFT code, phono3py 4.13 and FourPhonon 1.3, with our own scripts for the force constants", "known_error": "In our test of r²SCAN near 300 K on 7 crystals with such strongly damped phonons, it was typically a factor of 1.4 from the measured value, and mostly too low."}, "notes": ["Hg and Cd are ordered here on sites with like surroundings, over which a real sample may mix them at random. The conductivity is the ordered model's. Scattering by disorder is left out, so the disordered alloy's may be several times lower, above all where it mixes unlike masses.", "The conductivity is a mean over directions, for the perfect lattice as it is at 0 K, whether or not that survives to this temperature.", "The force constants were fitted to the forces in 86 randomly displaced supercells, with Born charges found by perturbation theory with r²SCAN.", "The strongest bonds set the cubic forces' share, which says little of a loosely held atom.", "The carriers' medians are weighted by the heat that each mode carries, and that of the free path needn't be the product of the other two. These medians follow whichever modes still carry the heat, so more scattering can raise them.", "The carriers' speed along a direction is only its part that way, and the figures that name no direction are of the mean.", "Branches are counted from the lowest at each wavevector.", "The phonons' mesh has 525 wavevectors, and a listed mode's share of the heat is that of all its equivalent wavevectors together. The modes nearest Γ also stand for the longer waves that the mesh misses, so their shares, and those of the lowest frequencies, depend on the mesh. The four-phonon rates are sampled at random, so the lifetime and share of a mode that is scattered mostly that way can be far off.", "Tunnelling between branches is in the conductivity, and is left out of the shares of the heat and of the medians.", "An element's sites are numbered in the order in which the structure lists them.", "Wavevectors q are in the reciprocal axes of the conventional cell.", "The values leave out spin–orbit coupling.", "The remaining notes are on the crystal's structure and ground state.", "Without spin–orbit coupling, a narrow gap in r²SCAN+rVV10 of a compound of Sb, Te, Hg or Tl can be too wide as well as too narrow.", "With spin–orbit coupling a gap in r²SCAN+rVV10 is usually too narrow, so it needn't be nearer the real one than the gap without."], "caution": "Some of these results are doubtful; see the notes after them.", "structure": {"cell": {"a": 11.419, "b": 4.554, "c": 12.322}, "sites": [["Hg", "4c", 0.1247, 0.25, 0.1047], ["Cd", "4c", 0.045, 0.25, 0.6333], ["Te", "4c", 0.3547, 0.25, 0.0361], ["Te", "4c", 0.5066, 0.25, 0.6458]], "relaxed_in": "r²SCAN+rVV10", "starting_structure": "a calculated one from the Alexandria database"}, "values": {"conductivity_W_per_m_K": 0.36, "conductivity_by_axis_W_per_m_K": {"a": 0.21, "b": 0.69, "c": 0.17}, "isotopically_pure_conductivity_W_per_m_K": 0.36, "conductivity_in_100_nm_grains_W_per_m_K": 0.33, "conductivity_by_axis_within_one_100_nm_grain_W_per_m_K": {"a": 0.2, "b": 0.63, "c": 0.17}, "frequency_below_which_heat_is_carried_in_100_nm_grains_cm-1": {"50%": 20, "90%": 49}, "percent_of_heat_by_the_lowest_three_branches_in_100_nm_grains": 39, "lattice_thermal_diffusivity_mm2_per_s": 0.35, "isochoric_heat_capacity_MJ_per_m3_K": 1.01, "heat_carriers": {"median_free_path_nm": 5.7, "median_speed_km_per_s": 0.95, "median_lifetime_ps": 5.7, "percent_of_heat_capacity_that_carries_half_the_heat": 3.0}, "heat_carriers_along_the_best_direction": {"median_speed_km_per_s": 0.9, "median_lifetime_ps": 5.6, "percent_of_heat_capacity_that_carries_half_the_heat": 2.4}, "heat_carriers_along_the_worst_direction": {"median_speed_km_per_s": 0.61, "median_lifetime_ps": 5.5, "percent_of_heat_capacity_that_carries_half_the_heat": 0.77}, "frequency_below_which_heat_is_carried_cm-1": {"50%": 19, "90%": 47}, "percent_of_heat_by_frequency_cm-1": {"0 to 20": 54, "20 to 40": 32, "40 to 60": 6, "60 to 80": 1, "80 to 100": 0, "100 to 120": 2, "over 120": 5}, "percent_of_heat_by_branch": {"1": 17, "2": 15, "3": 10, "4": 7, "5": 7, "6": 5, "7 to 48": 40}, "modes_that_carry_the_most_heat": [{"branch": 2, "at": "q = (1/7, 1/15, 0)", "equivalent_wavevectors": 4, "frequency_cm-1": 8, "speed_km_per_s": 1.4, "lifetime_ps": 24, "percent_of_heat": 1.5}, {"branch": 3, "at": "q = (0, 1/15, 0)", "equivalent_wavevectors": 2, "frequency_cm-1": 13, "speed_km_per_s": 2.4, "lifetime_ps": 13, "percent_of_heat": 1.5}, {"branch": 2, "at": "q = (0, 1/15, 1/5)", "equivalent_wavevectors": 4, "frequency_cm-1": 10, "speed_km_per_s": 1.3, "lifetime_ps": 23, "percent_of_heat": 1.3}, {"branch": 4, "at": "q = (1/7, 1/15, 0)", "equivalent_wavevectors": 4, "frequency_cm-1": 14, "speed_km_per_s": 2.2, "lifetime_ps": 8.5, "percent_of_heat": 1.3}, {"branch": 2, "at": "q = (0, 1/15, 0)", "equivalent_wavevectors": 2, "frequency_cm-1": 4, "speed_km_per_s": 1.0, "lifetime_ps": 59, "percent_of_heat": 1.2}, {"branch": 1, "at": "q = (1/7, 1/15, 1/5)", "equivalent_wavevectors": 8, "frequency_cm-1": 7, "speed_km_per_s": 1.0, "lifetime_ps": 17, "percent_of_heat": 1.1}, {"branch": 2, "at": "q = (1/7, 0, 1/5)", "equivalent_wavevectors": 4, "frequency_cm-1": 6, "speed_km_per_s": 1.0, "lifetime_ps": 30, "percent_of_heat": 1.1}, {"branch": 2, "at": "q = (1/7, 1/15, 1/5)", "equivalent_wavevectors": 8, "frequency_cm-1": 10, "speed_km_per_s": 1.1, "lifetime_ps": 14, "percent_of_heat": 1.0}], "heat_capacity_weighted_anharmonic_linewidth_percent_of_frequency": 7.7, "cubic_forces_at_classical_thermal_displacements_percent_of_harmonic": 27, "four_phonon_percent_of_heat_carrying_phonons_scattering": 33, "tunnelling_percent_of_conductivity": 26}, "ground_state": {"method": "r²SCAN+rVV10", "program": "dft", "energy_above_hull_meV_per_atom": 126, "magnetic_order": "none"}, "notes_on_the_results": {"notes": ["The conductivity would be 49% higher without four-phonon scattering, and 7% lower in the relaxation-time approximation.", "Our own correction for the longest sound waves, which phono3py's mesh samples poorly, gives 5% of the conductivity.", "The grains' walls are taken to scatter every phonon. The conductivity in grains includes 0.09 W/(m K) of tunnelling, which was calculated again with the walls' scattering added to the modes' widths. The values by axis within one grain include tunnelling.", "Tunnelling isn't calculated again for the mean values without four-phonon scattering and with one isotope of each element, but is held at 0.09 W/(m K).", "By the fitted force constants, the lowest optical mode at Γ is 12 cm⁻¹, moving the atoms mostly along b, with 57% of its kinetic energy on Hg and 35% on Te (26% on Te2); and the lowest mode of the waves that double the cell, at q = (0, 0, 1/2), is 8 cm⁻¹, moving the atoms mostly along a, with 43% of its kinetic energy on Te (22% on Te2 and 22% on Te1), 37% on Hg and 20% on Cd. Under 40 cm⁻¹ the fit can be off by tens of cm⁻¹, and can hide a weak instability. A mode can be low because its atoms are heavy, so these shares needn't show which atom is held most loosely.", "At 300 K its phonons are strongly damped. Heat then also shifts their frequencies, which is left out, and can change the value by a third or more.", "In its harmonic spectrum, by frozen waves, a mode at Γ or on the zone's boundary is too soft, beside the calculation's noise, to be sure of its frequency or that it's real.", "The remaining notes are on the crystal's structure and ground state.", "Another structure of this formula, one from the Materials Project in space group R3m, lies 122 meV per atom below the crystal.", "The ground state's band edges weren't searched for again with spin–orbit coupling, so its gap with that may be too wide."]}, "run_times": {"this_property": ["Drawing of randomly displaced supercells: 1 s on 4 vCPUs (AMD EPYC).", "r²SCAN+rVV10 single point, 90 runs: from 12 s (64 atoms, 2 k-points) to 1.9 min (80 atoms, 2×2×2 k-mesh) on 16 vCPUs, summing to 56 min.", "r²SCAN DFPT permittivity and Born charges with their ground state (16 atoms, 72 k-points, further k-points of its own for the field's response): 2.0 min on 16 vCPUs (AMD EPYC).", "phono3py and FourPhonon, phonon Boltzmann transport with three-phonon scattering and randomly sampled four-phonon processes, after a fit of force constants to given forces (16 atoms, 525 three-phonon q-points): 5.5 min on 16 vCPUs (AMD EPYC).", "Together these used 17 vCPU-hours."]}}